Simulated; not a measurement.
{"formula": "Sr2Co(SeO3)2Cl2", "space_group": "P2_1/c", "property": "electric field gradients and quadrupole couplings", "method": {"name": "r²SCAN+U (U = 2.3 eV on Co)", "program": "dft", "known_error": "In our tests on 74 crystals, none a known magnet or with a U, 83 quadrupole couplings lay typically 10% from the measured ones, but small ones can be far off, and in four salts with nearly degenerate d orbitals Fe's Mössbauer splittings were mostly 1.6 to 3 times too large."}, "notes": ["The gradients are for atoms at rest. Vzz is the tensor's principal value of largest size. A coupling is the size of eQVzz/h, for the isotope's tabulated quadrupole moment Q (Stone, IAEA, INDC(NDS)-0833, 2021). A site's number counts its element's sites in the structure's order.", "The gradients are those of the magnetic state, whose order, uneven filling of the orbitals or slight distortion can give a site a gradient or an asymmetry that the structure's symmetry forbids. Where it makes a site's atoms differ, the largest is given. An NQR line leaves out the hyperfine field of that order, which would split it.", "The remaining notes are on the crystal's structure and ground state.", "In our tests on oxides, the gap in r²SCAN with a U missed measured ones by 0.5 eV on average, and was about as often too wide as too narrow.", "r²SCAN+U can choose the wrong magnetic order, or give one to a crystal that really has none."], "caution": "Some of these results are doubtful; see the notes after them.", "structure": {"cell": {"a": 5.371, "b": 6.45, "c": 13.211, "beta": 111.27}, "sites": [["Sr", "4e", 0.2817, 0.201, 0.7666], ["Co", "2a", 0, 0, 0], ["Se", "4e", 0.42, 0.7383, 0.9252], ["Cl", "4e", 0.064, 0.6709, 0.107], ["O", "4e", 0.1261, 0.6235, 0.3794], ["O", "4e", 0.3795, 0.573, 0.8227], ["O", "4e", 0.3838, 0.0785, 0.106]], "relaxed_in": "r²SCAN+U (U = 2.3 eV on Co)", "starting_structure": "a calculated one from the Materials Project"}, "values": {"sites": {"Sr": {"Vzz_1e21_V_per_m2": -5.16, "asymmetry": 0.71, "isotope": "87Sr", "quadrupole_coupling_size_MHz": 38.0, "highest_NQR_line_MHz": 6.07}, "Co": {"Vzz_1e21_V_per_m2": -8.36, "asymmetry": 0.98, "isotope": "59Co", "quadrupole_coupling_size_MHz": 84.9, "highest_NQR_line_MHz": 16.3}, "Se": {"Vzz_1e21_V_per_m2": -35.4, "asymmetry": 0.11}, "Cl": {"Vzz_1e21_V_per_m2": 6.58, "asymmetry": 0.65, "Vzz_axis": "towards a neighbouring Co", "isotope": "35Cl", "quadrupole_coupling_size_MHz": 13.0, "highest_NQR_line_MHz": 6.94}, "O1": {"Vzz_1e21_V_per_m2": 12.9, "asymmetry": 0.18, "isotope": "17O", "quadrupole_coupling_size_MHz": 8.0, "highest_NQR_line_MHz": 2.39}, "O2": {"Vzz_1e21_V_per_m2": 14.4, "asymmetry": 0.17, "isotope": "17O", "quadrupole_coupling_size_MHz": 8.93, "highest_NQR_line_MHz": 2.67}, "O3": {"Vzz_1e21_V_per_m2": 13.1, "asymmetry": 0.14, "isotope": "17O", "quadrupole_coupling_size_MHz": 8.1, "highest_NQR_line_MHz": 2.42}}}, "ground_state": {"method": "r²SCAN+U", "program": "dft", "energy_above_hull_meV_per_atom": 0, "magnetic_order": "antiferromagnetic"}, "notes_on_the_results": {"notes": ["By Löwdin's projections, Cl's p orbital along the axis of Vzz holds 1.81 electrons, and the two across it 1.88 each on average. These counts move charge from anions to cations, so they compare only between sites with like neighbours, and to about 0.03 electron. In our tests an imbalance of under 0.2 electron followed the gradient poorly.", "Where the asymmetry is near 1, Vzz's sign and axis say little.", "The remaining notes are on the crystal's structure and ground state.", "The electrons with a U may settle in several states, and this is the lowest that a search found in this cell."]}, "run_times": {"this_property": ["r²SCAN+U single point with electric field gradients (52 atoms, 48 k-points, spin-polarised): 86 s on 16 vCPUs (AMD EPYC).", "r²SCAN+U single point (52 atoms, 48 k-points, spin-polarised): 2.2 min on 16 vCPUs (AMD EPYC).", "Together these used 58 vCPU-minutes."]}}